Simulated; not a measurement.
{"formula": "CaYGa2Al2", "space_group": "P-3m1", "property": "Bader charges", "method": {"name": "r²SCAN, with Bader's analysis of the density", "program": "our DFT code", "known_error": "In our tests on over 100 crystals, our DFT code's and VASP's mean charges of an element differed by 0.01 e in the median, and by about 0.3 e at most, in perchlorates, where our DFT code's match a calculation with all the electrons."}, "notes": ["A Bader charge is not an oxidation state: in a salt it's usually smaller, and in an alloy it also counts how the atoms share the space.", "Our own script averages the atoms' charges, and gives any maximum of the density on a bond between two like atoms of a non-metal or metalloid to those atoms.", "Electrons between the atoms, as in an electride, count as an atom's unless the density has a maximum there."], "structure": {"cell": {"a": 4.271, "c": 8.617}, "sites": [["Ca", "1a", 0, 0, 0], ["Y", "1b", 0, 0, 0.5], ["Ga", "2d", "1/3", "2/3", 0.2667], ["Al", "2d", "1/3", "2/3", 0.7365]], "relaxed_in": "r²SCAN", "starting_structure": "a calculated one from the Alexandria database"}, "values": {"mean_charges_e": {"Ca": 1.4, "Y": 1.62, "Ga": -2.29, "Al": 0.78}, "mean_basin_volumes_Å3": {"Ca": 15.6, "Y": 17.1, "Ga": 34.9, "Al": 16.8}}, "ground_state": {"method": "r²SCAN", "program": "our DFT code", "energy_above_hull_meV_per_atom": 49, "magnetic_order": "none"}, "run_times": {"this_property": ["Our DFT code, r²SCAN single point with Bader charges (6 atoms, 882 k-points): 15 s on 4 vCPUs (AMD EPYC)."]}}